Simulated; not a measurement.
{"formula": "BiSc(PO4)2", "space_group": "P-3m1", "property": "phonon spectrum", "method": {"name": "harmonic phonons by finite displacements in r²SCAN", "program": "Our DFT code for the forces and phonopy 4.13 for the interpolation, with our own scripts for the force constants and sums", "known_error": "In our tests of r²SCAN, 11 of 136 crystals with a measured structure had an imaginary mode, and in 7 crystals whose lowest mode was at 20i to 73i cm⁻¹, VASP's lay within 9 cm⁻¹ of it."}, "notes": ["The force constants are from frozen waves at 4 distinct wavevectors, on a superlattice that is at least 10 Å across.", "The LO–TO splitting is from Born charges and ε∞ found by perturbation theory in our DFT code with r²SCAN.", "The optical frequencies at Γ are without the shift of the longitudinal modes.", "The zone's boundary is listed only where a wave doubles the cell.", "The dispersion's lines are in the reciprocal axes of the conventional cell, and run from Γ up to the wave that doubles the primitive cell. A point with * is interpolated, which is least sure for the lowest branches, and can make a real mode imaginary. At ζ = 0 the longitudinal modes have their shift for that direction. A mode with * that lies below the lowest calculated one may be the interpolation's own error.", "A negative frequency is an imaginary one.", "The vibrations are calculated without spin–orbit coupling, which can shift them with such heavy atoms.", "The remaining notes are on the crystal's structure and ground state.", "With spin–orbit coupling a gap in r²SCAN is usually too narrow, so it needn't be nearer the real one than the gap without."], "caution": "Some of these results are doubtful; see the notes after them.", "structure": {"cell": {"a": 5.178, "c": 6.727}, "sites": [["Bi", "1a", 0, 0, 0], ["Sc", "1b", 0, 0, 0.5], ["P", "2d", "1/3", "2/3", 0.2148], ["O", "2d", "1/3", "2/3", 0.9895], ["O", "6i", 0.1716, 0.8284, 0.2932]], "relaxed_in": "r²SCAN", "starting_structure": "a calculated one from the Alexandria database"}, "values": {"has_imaginary_modes": true, "most_imaginary_frequency_cm-1": -108, "most_imaginary_at": "Γ", "highest_frequency_cm-1": 1166, "optical_frequencies_at_gamma_cm-1": [-108, -108, 67, 74, 104, 127, 127, 141, 141, 213, 213, 263, 270, 270, 371, 375, 375, 410, 410, 533, 569, 569, 572, 572, 589, 981, 981, 997, 997, 1018, 1026, 1092, 1132], "highest_longitudinal_frequency_at_gamma_cm-1": 1145, "frequencies_at_zone_boundary_cm-1": {"M": [-107, -69, -15, 67, 70, 88, 138, 139, 150, 184, 209, 209, 218, 250, 275, 278, 281, 335, 373, 378, 384, 428, 549, 556, 558, 581, 595, 596, 983, 997, 1003, 1005, 1029, 1091, 1095, 1166], "A": [-104, -104, 70, 86, 86, 107, 109, 109, 125, 129, 129, 157, 188, 188, 244, 289, 289, 393, 393, 393, 393, 462, 558, 558, 582, 582, 585, 592, 988, 988, 990, 990, 1024, 1030, 1133, 1144], "L": [-76, -26, 56, 69, 97, 106, 136, 149, 155, 167, 178, 220, 247, 247, 251, 260, 298, 328, 360, 391, 391, 431, 537, 559, 565, 575, 575, 618, 989, 991, 1003, 1006, 1051, 1079, 1095, 1136]}, "dispersion_cm-1": {"(ζ, 0, 0)": {"ζ = 0": [-108, -51, 0, 0, 0, 67, 74, 104, 127, 129, 141, 141, 213, 213, 263, 270, 371, 371, 375, 379, 410, 410, 533, 569, 572, 572, 579, 589, 981, 997, 997, 1018, 1026, 1092, 1130, 1132], "ζ = 1/4*": [-90, -65, 35, 39, 46, 98, 116, 128, 141, 164, 176, 181, 210, 214, 232, 278, 340, 360, 372, 392, 399, 408, 537, 555, 569, 583, 584, 598, 984, 996, 1003, 1014, 1021, 1091, 1107, 1156], "ζ = 1/2": [-107, -69, -15, 67, 70, 88, 138, 139, 150, 184, 209, 209, 218, 250, 275, 278, 281, 335, 373, 378, 384, 428, 549, 556, 558, 581, 595, 596, 983, 997, 1003, 1005, 1029, 1091, 1095, 1166]}, "(ζ, ζ, 0)": {"ζ = 0": [-108, -51, 0, 0, 0, 67, 74, 104, 127, 129, 141, 141, 213, 213, 263, 270, 371, 371, 375, 379, 410, 410, 533, 569, 572, 572, 579, 589, 981, 997, 997, 1018, 1026, 1092, 1130, 1132], "ζ = 1/3*": [-126, -64, -64, 38, 126, 126, 168, 168, 175, 210, 210, 211, 217, 217, 241, 287, 287, 314, 352, 390, 390, 431, 546, 546, 574, 579, 594, 594, 988, 988, 1014, 1014, 1024, 1091, 1091, 1157], "ζ = 1/2": [-107, -69, -15, 67, 70, 88, 138, 139, 150, 184, 209, 209, 218, 250, 275, 278, 281, 335, 373, 378, 384, 428, 549, 556, 558, 581, 595, 596, 983, 997, 1003, 1005, 1029, 1091, 1095, 1166]}, "(0, 0, ζ)": {"ζ = 0": [-108, -108, 0, 0, 0, 74, 104, 127, 127, 141, 141, 187, 213, 213, 263, 270, 270, 375, 375, 410, 410, 459, 569, 569, 572, 572, 587, 589, 981, 981, 997, 997, 1026, 1028, 1132, 1145], "ζ = 1/4*": [-104, -104, 49, 49, 72, 75, 104, 104, 106, 155, 155, 179, 194, 194, 253, 281, 281, 380, 380, 405, 405, 461, 561, 561, 579, 579, 586, 591, 983, 983, 995, 995, 1025, 1029, 1132, 1145], "ζ = 1/2": [-104, -104, 70, 86, 86, 107, 109, 109, 125, 129, 129, 157, 188, 188, 244, 289, 289, 393, 393, 393, 393, 462, 558, 558, 582, 582, 585, 592, 988, 988, 990, 990, 1024, 1030, 1133, 1144]}}, "density_of_states": {"bin_width_cm-1": 100, "percent_of_modes": [8, 19, 14, 12, 3, 15, 2, 0, 0, 6, 12, 4], "percent_imaginary": 6.0}, "mean_frequency_cm-1": null, "zero_point_energy_meV_per_atom": null, "vibrational_entropy_J_per_K_mol_atoms": null, "isochoric_heat_capacity_J_per_K_mol_atoms": null}, "ground_state": {"method": "r²SCAN", "program": "our DFT code", "energy_above_hull_meV_per_atom": 93, "magnetic_order": "none"}, "notes_on_the_results": {"notes": ["There are imaginary modes at 4 of the 4 wavevectors that were calculated. The lowest calculated mode is 108i cm⁻¹ at Γ. It has 51% of its kinetic energy on O and 37% on Bi, and moves the atoms mostly perpendicular to c. O moves furthest. So the crystal would distort at 0 K, unless zero-point motion prevents it. Heat can make such a structure stable, which harmonic phonons can't show.", "The sums over the modes don't count as values, since they need every mode to be real. With every imaginary mode, which is 6.0% of all, taken as a real one of the same size, the sums over the zone give a mean frequency of 455 cm⁻¹, a zero-point energy of 84.6 meV per atom, and at 298 K an entropy of 20.5 and a heat capacity of 17.0 J/(K·mol of atoms). The lowest gap in the spectrum runs from 462 to 531 cm⁻¹.", "The remaining notes are on the crystal's structure and ground state.", "Without spin–orbit coupling, a wide gap in r²SCAN of an oxide of Bi is typically within about 10% of the measured edge of absorption."]}, "run_times": {"this_property": ["Our DFT code, r²SCAN single point, 42 runs: from 7 s (12 atoms, 72 k-points) to 48 s (24 atoms, 36 k-points) on 4 vCPUs, summing to 19 min.", "Our DFT code, r²SCAN DFPT permittivity and Born charges with their ground state (12 atoms, 72 k-points, further k-points of its own for the field's response): 10 s on 16 vCPUs (AMD EPYC).", "phonopy, phonon spectrum and thermal properties from given force constants (12 atoms): 4 s on 4 vCPUs (AMD EPYC).", "phonopy, phonon density of states from given force constants (12 atoms): 3 s on 4 vCPUs (AMD EPYC).", "phonopy, phonon dispersion from given force constants (12 atoms): 2 s on 4 vCPUs (AMD EPYC).", "Together these used 80 vCPU-minutes."]}}